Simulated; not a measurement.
{"formula": "Rb5Hg2F12", "space_group": "C2/m", "property": "plasma frequency and Fermi velocity", "method": {"name": "r²SCAN", "program": "The DFT code and BoltzTraP2 26.3.1", "known_error": "In our tests on 28 metals, its plasma frequencies missed the measured ones by 13% in the median and were mostly too high, most of all in the magnets Fe and FeSn, at 1.7 and 2.6 times the measured."}, "notes": ["BoltzTraP2 interpolated the bands from 8696 irreducible k-points. The sums over the Fermi surface are at 300 K, without spin–orbit coupling. The plasma frequency is Drude's, unscreened. All electrons are taken to have one mean free path λ, which isn't calculated. Correlations that make electrons heavier are left out.", "These are the figures of the magnetic order that is given, and can change much with that order.", "The remaining notes are on the crystal's structure and ground state.", "Without a U, r²SCAN can turn an insulating oxide or halide with moments into a metal.", "r²SCAN can give a metal moments that are too large, or that the real one lacks, and can choose the wrong order."], "caution": "Some of these results are doubtful; see the notes after them.", "values": {"plasma_frequency_eV": 0.79, "rms_fermi_velocity_1e5_m_per_s": 1.56, "resistivity_times_mean_free_path_1e-16_ohm_m2": 134, "lowest_plasma_frequency_eV": 0.19, "highest_plasma_frequency_eV": 1.27, "resistivity_times_mean_free_path_along_best_axis_1e-16_ohm_m2": 54.5, "resistivity_times_mean_free_path_along_worst_axis_1e-16_ohm_m2": null, "spin_polarisation_of_current_percent": -100}, "structure": {"cell": {"a": 13.373, "b": 7.28, "c": 7.936, "beta": 92.97}, "sites": [["Rb", "2a", 0, 0, 0], ["Rb", "4i", 0.2591, 0, 0.7374], ["Rb", "4i", 0.2786, 0, 0.2609], ["Hg", "4h", 0, 0.2488, 0.5], ["F", "4i", 0.0353, 0, 0.6787], ["F", "4i", 0.4877, 0, 0.3168], ["F", "8j", 0.1551, 0.2443, 0.4752], ["F", "8j", 0.1775, 0.2316, 0.0022]], "relaxed_in": "r²SCAN", "starting_structure": "a calculated one from the Alexandria database"}, "ground_state": {"method": "r²SCAN", "program": "dft", "energy_above_hull_meV_per_atom": 72, "magnetic_order": "ferromagnetic", "kind_of_order_is_decided_in_this_method": false}, "notes_on_the_results": {"notes": ["The plasma frequency is 1.27 eV along a, 0.46 along b and 0.19 normal to the ab plane, with a root mean square of 0.79.", "The resistivity times λ is 54.5 × 10⁻¹⁶ Ω m² along a, 315 along b and 1200 normal to the ab plane, with a harmonic mean of 134. A product of over 999 isn't given as a value, since it is only rough, and the k-mesh's noise can make it far too low.", "The mean plasma frequency is 0.03 eV for the majority spin and 0.79 eV for the minority spin, which add in squares. In these sums the two spins have 0.00 and 0.20 states per eV and atom. With one relaxation time, the current's spin polarisation is 100%, in favour of the minority spin.", "A plasma frequency under 0.2 eV may be mostly the k-mesh's noise.", "In this method it has few carriers, whose number rests on a slight overlap of the bands, so these figures are only rough.", "The remaining notes are on the crystal's structure and ground state.", "The magnetic order is undecided, since the lowest states are too close to rank with confidence."]}, "run_times": {"this_property": ["r²SCAN single point with band energies, 37 runs (19 atoms, 288 k-points, spin-polarised): from 35 s (bands at 390 k-points) to 3.8 min (bands at 320 k-points) on 16 vCPUs, summing to 71 min.", "BoltzTraP2, band interpolation and Boltzmann transport, 5 runs (19 atoms, 6 bands): from 3 s (58 irreducible k-points) to 64 s (3,133 irreducible k-points) on 4 vCPUs (AMD EPYC), summing to 81 s.", "BoltzTraP2, band interpolation and Boltzmann transport (19 atoms, 6 bands, 8,696 irreducible k-points): 3.5 min on 32 vCPUs (AMD EPYC).", "Together these used 21 vCPU-hours."]}}